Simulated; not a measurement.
{"formula": "C4H10O3S", "space_group": "P2_1/c", "property": "spin–orbit splittings at the band edges", "method": {"name": "r²SCAN with spin–orbit coupling", "program": "dft", "known_error": "In our tests on 11 semiconductors with no atom heavier than tellurium, r²SCAN's split-off energies were typically 5% under the measured ones (in Carrier and Wei, arXiv:cond-mat/0403409), while its gaps are usually too narrow, and its spin splittings have had only one test against measurement (Sakano et al., arXiv:1205.3005)."}, "notes": ["The bands, and so the gap, were made self-consistent with spin–orbit coupling, with no atom moved.", "The crystal has an inversion, which with time reversal keeps every level twofold, so no band's spins are split.", "Coordinates of k are in the reciprocal axes of the conventional cell.", "The remaining notes are on the crystal's structure and ground state.", "In a crystal of molecules, the gap in r²SCAN+rVV10 was typically 35 to 45% narrower than by G₀W₀ in our tests."], "values": {"r²SCAN_gap_without_the_coupling_eV": 4.96, "r²SCAN_gap_with_the_coupling_eV": 4.96, "valence_top_at": "near k = (0, 0.46, 0)", "conduction_bottom_at": "zone-boundary point k = (0.5, 0, 0)", "valence_spin_splitting_meV": 0, "valence_spin_splitting_coefficient_α_eV_Å": 0, "conduction_spin_splitting_meV": 0, "conduction_spin_splitting_coefficient_α_eV_Å": 0}, "structure": {"cell": {"a": 10.969, "b": 4.669, "c": 14.166, "beta": 123.43}, "sites": [["C", "4e", 0.0124, 0.22, 0.1353], ["C", "4e", 0.1407, 0.6945, 0.9019], ["C", "4e", 0.4285, 0.6704, 0.0608], ["C", "4e", 0.4346, 0.246, 0.8279], ["H", "4e", 0.0387, 0.1946, 0.5764], ["H", "4e", 0.0881, 0.1821, 0.7184], ["H", "4e", 0.1005, 0.6409, 0.6311], ["H", "4e", 0.1544, 0.4624, 0.9119], ["H", "4e", 0.1674, 0.7288, 0.3424], ["H", "4e", 0.3451, 0.1153, 0.3139], ["H", "4e", 0.3441, 0.6182, 0.2548], ["H", "4e", 0.4061, 0.0585, 0.5588], ["H", "4e", 0.4366, 0.7296, -0.0102], ["H", "4e", 0.448, 0.2156, 0.2576], ["O", "4e", 0.0218, 0.5829, 0.6404], ["O", "4e", 0.2381, 0.7348, 0.1192], ["O", "4e", 0.4036, 0.5462, 0.3327], ["S", "4e", 0.2706, 0.6393, 0.5359]], "relaxed_in": "r²SCAN+rVV10", "starting_structure": "a measured one from the Crystallography Open Database"}, "ground_state": {"method": "r²SCAN+rVV10", "program": "dft", "energy_above_hull_meV_per_atom": 179, "magnetic_order": "none"}, "notes_on_the_results": {"notes": ["Without the coupling, neither edge is a threefold level that lies clear of the other bands, so no split-off energy is given."]}, "run_times": {"this_property": ["r²SCAN single point, 2 runs (72 atoms): 15 s (16 k-points) and 18 s (60 k-points) on 16 vCPUs (Intel Xeon).", "r²SCAN single point with band energies, 3 runs (72 atoms, 16 k-points): from 11 s (bands at 8 k-points) to 26 s (bands at 30 k-points) on 16 vCPUs (Intel Xeon), summing to 63 s.", "r²SCAN+SOC single point with band energies (72 atoms, 16 k-points, with a search for the band edges over many further k-points): 33 s on 16 vCPUs (Intel Xeon).", "Together these used 34 vCPU-minutes."]}}